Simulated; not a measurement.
{"formula": "SnO2", "space_group": "Pbcn", "property": "point defect", "of": {"defect": "Nb on Sn's site"}, "method": {"name": "HSE06 supercell at one k-point, with the atoms held where r²SCAN left them after a search in PBEsol, and corrected for its size", "program": "VASP 6.6.1, with our DFT code for the band gap and the permittivities, and pydefect 0.10.1 for the correction"}, "notes": ["Charges from +1 to −1 were calculated, in a supercell of 96 atoms whose images lie 11.1 Å apart. There, at one mean-value k-point, away from Γ, VASP relaxed ten defect structures with PBEsol, and then, with r²SCAN, the best at each charge that the defect held. A relaxation stops, often at its first step in the second functional, once it is predicted to gain under 4 meV more in the first or 8 meV in the second, and that gain is counted. One that runs out of steps may have up to 50 meV left. The size correction (after Kumagai and Oba) uses a static permittivity of 11.4 to 12.0 by axis.", "Only the nearest neighbours are listed, so longer bonds may be left out.", "The remaining notes are on the crystal's structure and ground state.", "The gap of an oxide of Zn, Cd, In or tetravalent Sn in r²SCAN is often half the real one."], "caution": "Some of these results are doubtful; see the notes after them.", "values": {"host_band_gap_eV": 3.13, "stable_charges": [1, 0], "transition_levels": [{"charges": "+1/0", "above_valence_band_eV": 3.11, "below_conduction_band_eV": 0.02, "kind": "shallow donor"}]}, "structure": {"cell": {"a": 4.731, "b": 5.745, "c": 5.239}, "sites": [["Sn", "4c", 0, 0.1651, 0.25], ["O", "8d", 0.2298, 0.1077, 0.5789]], "relaxed_in": "r²SCAN", "starting_structure": "a calculated one from the Open Quantum Materials Database"}, "ground_state": {"method": "r²SCAN", "program": "our DFT code", "energy_above_hull_meV_per_atom": 17, "magnetic_order": "none"}, "notes_on_the_results": {"notes": ["VASP then ran HSE06 on two of the defect's structures and on the perfect cell, with the atoms held. Those are the states that were stable in r²SCAN or might become so, with any other spin that lay lowest in PBEsol but that neither of the two could hold, and the hybrid hasn't tested any other charge. The valence-band top is the perfect cell's highest level, moved by r²SCAN's step from its k-point to the true top, and the gap of 3.1 eV is HSE06's by our DFT code. These values leave out spin–orbit coupling, which hardly changes the ground state's gap.", "As the Fermi level rises through the gap, the defect's charge goes from +1 to 0. (+1/0) is shallow: no deeper state of its electron was found, and a hydrogen-like model with a calculated band mass of 0.21 free-electron masses binds it by roughly 0.022 eV. No negative state was found to be stable in the gap.", "Counting from the valence-band top, the study from r²SCAN's energies, in the same gap, has (+1/0) shallow, about 0.022 eV from the conduction-band bottom by a hydrogen-like model.", "At a charge of +1, it has 6 O at 1.95 to 2.12 Å, where Sn had 6 O at 2.04 to 2.11 Å.", "In HSE06 some of the charge is in a band at a charge of 0, so that state is left out.", "Where Nb has a partly filled d or f shell, its levels are less sure, since its structures and spins come from semilocal functionals, and a hybrid too can misplace such a shell. At a charge of −1 the extra electrons spread widely from each of the search's usual starting structures that settled in PBEsol, whose conduction band lies too low. So four distorted starting structures were relaxed again at a k-point where that band lies 1.23 eV higher. None gave a settled structure with those electrons localised in the gap. A DX centre isn't ruled out.", "These further numbers aren't settled. A state at a charge of 0 isn't counted, since some of the charge is in a band. If it is counted, then by HSE06's own states, at +1 and 0, (+1/0) lies 0.58 eV inside the conduction band. The energy of so spread an electron depends on the cell. At its one k-point, the perfect crystal's lowest empty level lies 0.79 eV above the conduction-band bottom, and the electron gains up to 0.11 eV by exchange with itself.", "A shallow level's depth isn't the hybrid's own, since the model takes its mass and permittivity from the study in r²SCAN. HSE06 often makes so wide a gap too narrow, by a few tenths of an eV or, in the widest, by over 2 eV, so levels may lie further from one edge or both than is given, and one just inside the true gap may be missed.", "The remaining notes are on the crystal's structure and ground state.", "The crystal lies 17 meV per atom above another structure of this formula, one from the Materials Project in space group P4_2/mnm."], "on_the_method": {"known_error": "Twenty donors' levels were 0.13 eV from measured ones on average, but the eight deeper than 0.1 eV were 0.3 off and the worst 1.2."}}, "run_times": {"this_property": ["Our DFT code, r²SCAN single point (12 atoms, 72 k-points): 7 s on 4 vCPUs (Intel Xeon Platinum 8488C).", "Our DFT code, HSE06 single point with band energies (12 atoms, 64 k-points, bands at 2 k-points): 21 s on 16 vCPUs (Intel Xeon 6975P-C).", "Our DFT code, r²SCAN single point with band energies (12 atoms, 128 k-points, bands at 4 k-points): 5 s on 4 vCPUs (AMD EPYC).", "Our DFT code, r²SCAN DFPT Γ-point phonons, permittivity and Born charges with their ground state (12 atoms, 120 k-points, further k-points of its own for the field's response): 2.6 min on 4 vCPUs (Intel Xeon 6975P-C).", "pydefect, finite-size charge corrections, 11 runs: 2 to 4 s each on 4 vCPUs, summing to 27 s.", "Its runs, timed or not, include those on the perfect crystal, and the semilocal search for the defect's structures."]}}